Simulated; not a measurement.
{"material": "amorphous W₆₄Ta₃₆", "nominal_atomic_percent": {"Ta": 36.0, "W": 64.0}, "how_its_cells_were_made": "The learned potential PET-MAD-S 1.6 cooled 6 melts of about 100 atoms (starting temperature 3300 to 3500 K) at 26 to 250 K/ps, with its pressure corrected to DFT's, to 45% of their starting temperature, and then to 300 K in a few ps. VASP, in r²SCAN at one k-point, without spin, then relaxed each glass's atoms and volume at 0 K. So fast a quench leaves more disorder than a real glass has, and the composition may really crystallise or unmix.", "cell": "Number 3 of 6. One cell's values scatter about the glass's.", "atoms_in_the_cell": {"Ta": 36, "W": 64}, "structure": {"method": "A learned potential's quench, relaxed in r²SCAN by VASP.", "cubic_cell_side_angstrom": 12.0, "positions_angstrom": {"Ta": [[2.23, 8.43, 8.01], [0.96, 9.65, 1.98], [1.07, 0.58, 5.23], [2.55, 6.89, 5.51], [9.2, 7.74, 7.68], [5.67, 9.16, 2.89], [7.75, 2.06, 3.82], [7.47, 10.1, 8.51], [3.13, 8.01, 2.9], [1.84, 9.99, 4.73], [11.79, 9.36, 6.73], [10.84, 6.23, 11.93], [4.92, 2.64, 10.78], [4.18, 11.94, 11.66], [11.82, 3.38, 10.65], [0.57, 2.93, 3.28], [5.09, 0.36, 8.66], [1.34, 11.38, 11.92], [2.4, 3.17, 5.69], [5.97, 5.38, 11.08], [6.95, 2.58, 8.68], [1.06, 4.44, 0.8], [6.99, 8.89, 5.76], [8.31, 0.65, 1.61], [9.99, 3.57, 1.52], [9.89, 7.48, 5.0], [11.02, 9.48, 11.58], [8.66, 7.69, 10.6], [2.47, 1.93, 0.77], [5.33, 3.57, 3.63], [10.36, 8.31, 2.23], [10.04, 2.77, 8.62], [6.81, 0.75, 11.03], [2.65, 5.13, 3.19], [8.74, 4.39, 11.0], [11.02, 0.11, 7.09]], "W": [[6.76, 11.73, 6.17], [4.36, 9.54, 5.22], [7.11, 3.41, 1.05], [2.25, 11.38, 7.48], [1.2, 6.08, 10.09], [2.78, 5.51, 7.88], [6.21, 10.88, 1.0], [5.84, 9.76, 10.58], [2.41, 1.09, 10.02], [5.84, 0.04, 3.73], [0.65, 10.58, 9.29], [8.7, 10.95, 11.13], [11.13, 10.33, 4.18], [8.42, 10.5, 3.62], [7.26, 6.34, 6.1], [3.49, 11.15, 2.51], [10.07, 10.14, 8.95], [8.22, 9.34, 1.13], [11.52, 8.03, 9.38], [11.13, 0.41, 10.17], [11.66, 1.58, 0.73], [8.59, 0.44, 8.65], [9.19, 10.46, 6.25], [6.04, 7.81, 0.34], [6.55, 7.56, 8.86], [3.7, 9.24, 0.47], [0.57, 4.2, 7.96], [4.73, 7.35, 7.05], [11.26, 5.63, 2.73], [9.91, 3.77, 4.33], [5.22, 6.83, 4.36], [9.94, 4.95, 6.66], [10.41, 0.93, 3.83], [7.76, 7.63, 3.28], [5.36, 4.94, 8.46], [8.3, 6.14, 1.06], [0.07, 6.68, 7.2], [11.49, 2.61, 6.01], [0.92, 0.24, 2.66], [1.03, 7.15, 1.23], [7.78, 4.95, 3.44], [3.25, 1.69, 3.52], [0.9, 1.65, 8.09], [4.9, 9.83, 7.79], [10.5, 5.57, 9.24], [7.41, 3.83, 6.1], [5.54, 2.11, 6.08], [0.47, 7.67, 3.99], [7.97, 5.25, 8.6], [4.04, 7.32, 9.91], [8.83, 1.65, 6.27], [5.38, 1.5, 1.59], [3.63, 2.76, 8.16], [10.57, 11.2, 1.53], [4.13, 3.89, 1.11], [3.0, 4.32, 10.43], [3.42, 6.34, 0.34], [5.64, 5.88, 1.98], [3.27, 10.28, 9.86], [0.29, 5.09, 5.15], [1.61, 8.54, 11.06], [9.29, 1.77, 11.28], [4.6, 4.76, 5.96], [3.9, 0.16, 5.71]]}}, "density": {"method": "The volume that VASP's r²SCAN gave after the learned potential's quench.", "known_error": "Against 31 measured amorphous metals it was 3% high on average, and its root-mean-square error in a change was 9%.", "g_per_cm3": 17.6}, "resistivity": {"method": "Calculated by the Kubo–Greenwood formula, in r²SCAN without spin, by our plane-wave PAW DFT code, at 500 eV on a shifted 3×3×3 mesh. The formula's delta function is broadened to a half-width of 0.1 eV at 1/e of its height. The conductivity is averaged over the axes. The structure is VASP's relaxed one, with no thermal motion, so the temperature enters only by the Fermi function. Spin–orbit coupling, localisation beyond the cell, and a real sample's impurities, voids and surfaces are left out.", "known_error": "It narrowly missed our bar on 93 measured amorphous metals with under 40% of Mn, Fe and Co. It was about 10% low on average, and the root-mean-square error of the logarithm was 26% (32% among films), against 53% for one constant. By a split made afterwards, the 71 that are based on transition metals give 21% against 28%, with 83% of clearly different pairs in the right order, where our bar is 85%. All ten that measure over 300 µΩ cm came out at 0.4 to 0.7 of that. Only one of the 93 held nitrogen, and none was a boride or phosphide of an early transition metal.", "cautions": ["Some of these results are doubtful; see the notes after them."], "at_300_k_microohm_cm": 144.0, "at_other_broadenings_microohm_cm": {"0.05 eV": 154.0, "0.2 eV": 140.0, "0.4 eV": 135.0}, "notes_on_the_results": {"cautions": ["In this cell, Bragg reflections are stronger than in most of our glasses, and such partial order can lower the resistivity.", "In this cell, the program found no broadening at which the conductivity is level at 300 K.", "Among the checked alloys that were calculated at 100 to 200 µΩ cm, one constant did as well as this method (22%), so a small difference from another such alloy may not be real."]}}, "density_of_states": {"method": "Our sums over the same levels, in r²SCAN without spin, by our plane-wave PAW DFT code, each broadened by exp(−x²/s²) with s = 0.15 eV, and counting both spins.", "known_error": "It wasn't checked against measurements. A measured Sommerfeld coefficient is larger than the bare one, by the electrons' coupling to vibrations and spins.", "at_the_fermi_level_per_ev_and_atom": 0.71}, "run_times": ["r²SCAN ground state and Kubo–Greenwood sums in our DFT code (100 atoms): 353 s on 16 vCPUs (AMD EPYC)."]}